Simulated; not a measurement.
{"step": "CH3C(CH3)NCCH2* → CH3C(CH2)NCCH2* + H*", "face": "CoSi₂(111)", "about": "Part of a network of reactions for the thermal atomic layer deposition of CoSi2 on itself. The slab was cut from the crystal at rev-vdW-DF2's lattice (a = 5.349 Å), and is 10.7 Å thick, with its lowest 50% of atoms held and Si outermost. In rev-vdW-DF2 it had the lowest surface energy of 18 endings of 9 low-index faces that aren't polar, each in its smallest cell, at chemical potentials midway between those of the film's equilibria with its two neighbouring solids. In rev-vdW-DF2's tests of this slab with Cl, CO and an adatom, a finer k-mesh than the energies' moved an energy of adsorption by up to 0.02 eV (1.6%), a wider cell (where the site was the same) by 0.01 eV (1.2%), and more held layers by 0.09 eV (7.5%), where the percentages are of those energies' mean size.", "method": "Plane-wave PAW DFT in our DFT code. rev-vdW-DF2 made the structures and vibrations, from starts that learned potentials proposed, and r²SCAN+rVV10, optB88-vdW and RPBE are single points on those structures. optB88-vdW is close kin to rev-vdW-DF2, so their agreement shows little, and RPBE has no dispersion, so it binds large fragments too weakly. A star marks what is adsorbed. Each fragment is alone in its cell on a clean face, where a film that grows is crowded and rough. Energies are electronic, with no zero-point energy unless they say so. The slab is Co36Si72, with its lowest 54 atoms held, in a cell of 1.12 nm² by 30 Å, with a dipole correction. Its k-mesh is 2×2 shifted for structures and 3×3 shifted for energies, which are extrapolated from a Gaussian smearing of 0.2 eV. Each energy had a search for lower electronic states. rev-vdW-DF2's also tested for a magnet, and the other methods have spin only where it found one. Wavenumbers are with the slab held still, so by the reduced mass the stretch of a bond to one of its atoms is too low, by up to about half where that atom is much the lighter. Reactants and products are each at their lowest found, and apart, from runs that aren't among those timed here. Atoms count as bonded within 1.22 times the sum of their covalent radii plus 0.1 Å, and hollows of different stacking aren't told apart.", "search": "The learned potential PET-MAD began 18 scans and 40 guesses with the bonds half made, and refined the lowest, which it also tried at 24 other places. Another learned potential climbed from 32 copies of the lowest tops. DFT tried 4 of the lowest paths, and a lower one may exist. Moves between sites and conformers are taken to be faster than the step. One calculator jumped between all these structures, which is the likely cause of any warning on its trajectory's energy.", "known_errors": ["Against 15 barriers of small molecules on Ru, Rh, Ir and NiAl, derived from measurements (three are those of functionals that match molecular beams, one of them RPBE), the mean absolute error was 0.41 eV (46% of the mean size) in rev-vdW-DF2, 0.50 (55%) in r²SCAN+rVV10, 0.35 (39%) in optB88-vdW and 0.16 (18%) in RPBE. On average rev-vdW-DF2 put the 7 from the gas 0.56 eV (77%) too low, the 5 splittings on the surface 0.29 eV (31%) too low and the 3 recombinations 0.28 eV (22%) too high. In rev-vdW-DF2, 29 differences between them of over 0.2 eV (0.87 on average) were 58% off, and 86% had the right sign. So rev-vdW-DF2 missed our pass mark (0.2 eV and 25%, with differences under 50% off and 85% right in sign). RPBE met it. Trends between faces are barely tested. No measured case had a halogen, a precursor or a large ligand, or was on Mo or a silicide.", "A random 162 steps were searched again on PET-MAD alone, about three times as hard and from another seed. In rev-vdW-DF2 its top was over 0.1 eV lower (about 14% of a typical barrier) in 24, and that much higher in 11. Only 10 of the lower ones were converged saddles that lead to the products, and those were at most 0.5 eV lower.", "As a test of the program alone, VASP made r²SCAN+rVV10 single points on the same structures for 1099 steps of smaller fragments without spin. Its barriers differed from our DFT code's by a mean 0.004 eV (0.6% of their mean size), and by at most 0.03."], "outcome": "The top is a saddle that was converged on DFT's forces, with a negative curvature along its mode. DFT relaxations from its two sides gave the structures before and after it. Those could stop at 0.05 eV/Å, so either may be a shelf and no true minimum.", "top_above_the_reactants_eV": {"rev-vdW-DF2": 0.8, "r²SCAN+rVV10": 0.79, "optB88-vdW": 0.84, "RPBE": 0.88, "range": "0.09 eV, 11% of their mean size (0.05 eV without RPBE)"}, "reaction_energy_eV": {"rev-vdW-DF2": 0.15, "r²SCAN+rVV10": 0.03, "optB88-vdW": 0.14, "RPBE": 0.06, "range": "0.12 eV, of values near zero (0.12 eV without RPBE)", "signs": "too near zero to tell"}, "rates": {"about": "By transition-state theory, at kT/h over the highest in free energy of the top and the two sides, with no tunnelling, diffusion or count of equivalent paths. Where two fragments meet, a constant is per site, and is to be multiplied by both coverages. The adsorbate's atoms vibrate harmonically on a rigid slab, with imaginary modes and those under 50 cm⁻¹ raised to that, which understates the entropy of what is loosely bound.", "°C": [200, 300, 400], "forward": {"rev-vdW-DF2_zero_point_change_to_the_top_eV": -0.16, "rev-vdW-DF2_prefactor_over_the_top_at_300_°C_per_s": "8.7e+11", "log10_rate_constant_per_s": {"rev-vdW-DF2": [5.1, 6.3, 7.2], "r²SCAN+rVV10": [5.2, 6.4, 7.3], "optB88-vdW": [4.7, 6.0, 6.9], "RPBE": [4.3, 5.6, 6.6], "range": [0.9, 0.8, 0.7], "range_without_RPBE": [0.5, 0.4, 0.4]}}, "backward": {"rev-vdW-DF2_zero_point_change_to_the_top_eV": -0.05, "rev-vdW-DF2_prefactor_over_the_top_at_300_°C_per_s": "2.1e+12", "log10_rate_constant_per_s": {"rev-vdW-DF2": [5.9, 7.0, 7.8], "r²SCAN+rVV10": [4.7, 6.1, 7.0], "optB88-vdW": [5.3, 6.6, 7.4], "RPBE": [4.0, 5.5, 6.5], "range": [1.9, 1.5, 1.3], "range_without_RPBE": [1.2, 0.9, 0.8]}}}, "in_rev-vdW-DF2": {"apart": {"CH3C(CH3)NCCH2*": "C to 1 Co and 1 Si (×2); N to 1 Si", "CH3C(CH2)NCCH2*": "C to 1 Si; C to 1 Co and 2 Si; N to 1 Si", "H*": "H to 1 Co and 1 Si"}, "along_the_path": {"before": {"eV_against_the_top_on_the_structures_mesh": -0.54, "parting_C7–H8_Å": 1.11, "bonded": "C to 1 Si; C to 1 Co and 1 Si; N to 1 Si"}, "top": {"eV_against_the_top_on_the_structures_mesh": 0.0, "parting_C7–H8_Å": 1.49, "bonded": "C to 1 Si; C to 1 Co and 2 Si; N to 1 Si"}, "after": {"eV_against_the_top_on_the_structures_mesh": -0.6, "parting_C7–H8_Å": 2.89, "bonded": "C to 1 Si; C to 1 Co and 2 Si; N to 1 Si; H to 1 Co and 1 Si"}}, "at_the_top": {"bonds_to_the_slab_Å": {"C1–Si(s)": [2.01], "C4–Co(s)": [1.92], "C4–Si(s)": [2.38, 2.43], "N5–Si(s)": [1.85]}, "own_bonds_Å": {"C1–C4": 1.45, "C4–N5": 1.36, "N5–C6": 1.38, "C6–C7": 1.4, "C6–C11": 1.49}, "bader_charge_e": -1.15, "bader_charges_e": {"C1": -0.49, "C4": 0.22, "N5": -1.45, "C6": 0.42, "C7": -0.08, "C11": 0.03}, "work_function_eV": {"clean": 5.15, "with_it": 4.14}, "d_band_centre_of_the_bonded_atoms_when_clean_eV": -1.26, "largest_move_of_a_slab_atom_Å": 0.13, "wavenumbers_cm-1": "1086i 65 104 153 201 239 246 264 304 397 411 458 483 564 596 698 740 803 839 914 927 990 996 1018 1036 1108 1132 1282 1337 1353 1370 1404 1425 1443 1502 2911 2970 2976 2982 3036 3071 3101", "structure_Å": "C1 0.00 0.00 1.90; H2 0.50 0.98 1.90; H3 0.18 -0.57 2.81; C4 -1.30 0.03 1.26; N5 -2.43 -0.64 1.63; C6 -2.75 -1.53 2.64; C7 -3.99 -2.14 2.47; H8 -3.79 -2.81 1.16; H9 -4.82 -1.55 2.06; H10 -4.29 -2.92 3.18; C11 -1.72 -2.07 3.57; H12 -1.28 -1.28 4.20; H13 -0.90 -2.55 3.02; H14 -2.18 -2.81 4.23; Si(s) 0.66 -0.64 0.10; Co(s) -1.32 0.51 -0.59; Si(s) -3.25 -0.62 -0.03"}}, "run_times": ["a search for a fragment's poses with the learned potential PET-MAD (122 atoms): 1,152 s on 16 vCPUs (AMD EPYC).", "a search for a step's saddles with the learned potential PET-MAD (122 atoms): 1,981 s on 16 vCPUs (Intel Xeon).", "rev-vdW-DF2 search for a saddle and its ends in our DFT code, with the learned potential PET-MAD choosing the steps, 2 runs (122 atoms): 974 to 980 s each on 16 vCPUs (AMD EPYC, Intel Xeon).", "rev-vdW-DF2 relaxation of a slab in our DFT code (108 atoms): 32 s on 16 vCPUs (AMD EPYC).", "rev-vdW-DF2 single point on a slab in our DFT code, with a search for lower electronic states, 3 runs (108 to 122 atoms): 27 to 418 s each on 16 vCPUs (AMD EPYC).", "r²SCAN+rVV10 single point on a slab in our DFT code, with a search for lower electronic states, 2 runs (108 to 122 atoms): 159 to 288 s each on 16 vCPUs (AMD EPYC, Intel Xeon).", "optB88-vdW single point on a slab in our DFT code, with a search for lower electronic states, 2 runs (108 to 122 atoms): 43 to 86 s each on 16 vCPUs (AMD EPYC).", "RPBE single point on a slab in our DFT code, with a search for lower electronic states, 2 runs (108 to 122 atoms): 38 to 54 s each on 16 vCPUs (AMD EPYC).", "searches for saddles and their ends with a learned potential, and not DFT (122 atoms): 21 s on one shared H100.", "rev-vdW-DF2 force constants of an adsorbate by finite differences in our DFT code, 3 runs (122 atoms): 417 to 1,370 s each on 16 vCPUs (AMD EPYC, Intel Xeon)."]}